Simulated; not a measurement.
{"formula": "PbU2Se5", "space_group": "P2_1/c", "property": "band gap", "method": {"name": "HSE06, without phonons or spin–orbit coupling", "program": "dft", "known_error": "We have no test on such magnets, and in our tests on four magnetic dioxides of actinides HSE06 missed the measured gap by 0.3 eV on average."}, "notes": ["Whether the gap is direct is judged in the zone of the magnetic cell, which is twice as large as the crystal's primitive cell and folds its bands.", "Spin–orbit coupling, which is left out, splits a partly filled f shell, and may change this gap markedly.", "The remaining notes are on the crystal's structure and ground state.", "A partly filled 5f shell has several states in r²SCAN, and a calculation can end in one that is up to 0.1 eV per atom above the lowest, with another gap and another ranking of the magnetic orders.", "The ground state's moments on uranium are the spins alone, without the orbital moments that spin–orbit coupling brings. The real moments on uranium, and their order, may be quite different, or they may vanish.", "r²SCAN puts the filled 5f levels of uranium too high and the empty ones too low, so the real gap may be much wider than r²SCAN's.", "r²SCAN+rVV10 can choose the wrong magnetic order, or give one to a crystal that really has none."], "caution": "The crystal's structure or ground state is in some doubt; see the notes after the results.", "values": {"band_gap_eV": 1.6, "gap_type": "indirect", "least_direct_gap_eV": 1.68, "band_gap_with_spin_orbit_eV": null}, "structure": {"cell": {"a": 8.637, "b": 7.873, "c": 12.205, "beta": 90.48}, "sites": [["Pb", "4e", 0.0231, -0.0016, 0.316], ["U", "4e", 0.2552, 0.0832, 0.0088], ["U", "4e", 0.4991, 0.0181, 0.3204], ["Se", "4e", 0.0399, 0.6589, 0.4123], ["Se", "4e", 0.2697, 0.1987, 0.7799], ["Se", "4e", 0.2751, 0.6637, 0.6837], ["Se", "4e", 0.2809, 0.0392, 0.5002], ["Se", "4e", 0.4503, 0.6617, 0.402]], "relaxed_in": "r²SCAN+rVV10", "starting_structure": "a measured one from the Crystallography Open Database"}, "ground_state": {"method": "r²SCAN+rVV10", "program": "dft", "energy_above_hull_meV_per_atom": 0, "band_gap_eV": 0.34, "band_gap_with_spin_orbit_eV": 0.28, "magnetic_order": "antiferromagnetic"}, "notes_on_the_results": {"notes": ["HSE06 with spin–orbit coupling isn't set up here for magnets. The change that the coupling makes in r²SCAN+rVV10 would leave a gap of 1.54 eV, but what it does to this partly filled shell there needn't hold in HSE06.", "The remaining notes are on the crystal's structure and ground state.", "Against the structure on which the magnetic orders were first compared, the lowest one's relaxation shifts atoms by up to 0.08 Å.", "The ground state's band edges weren't searched for again with spin–orbit coupling, so its gap with that may be too wide."]}, "run_times": {"this_property": ["HSE06 single point with band energies, 2 runs (64 atoms, 4 k-points, bands at 1 k-point, spin-polarised): 4.1 to 9.4 h each on 32 vCPUs (Intel Xeon).", "PBEsol+U single point (64 atoms, 2 k-points, spin-polarised): 31 min on 16 vCPUs (Intel Xeon).", "PBEsol+U search for the lowest filling of the orbitals, with its SCF unconverged (64 atoms, 2 k-points, spin-polarised, light settings): 15 min on 4 vCPUs (Intel Xeon).", "HSE06 single point with band energies, with its SCF unconverged (64 atoms, 4 k-points, bands at 1 k-point, spin-polarised): 33 min on 32 vCPUs (Intel Xeon).", "Together these used 461 vCPU-hours."]}}